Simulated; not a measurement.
{"material": "amorphous SiO₂/largely crystalline HfO₂ with an oxide layer of 50% Be and 50% La, at 3.6×10¹⁴ cations/cm²", "family": "thinner and thicker dipole layers between amorphous silica and largely crystalline hafnia", "design": {"dopant": "La", "codopant": "Be", "share": 50, "cations": 4}, "added_cations_1e14_per_cm2": {"Be": 1.81, "La": 1.81}, "method": "Learned potentials made this structure. NEP89 quenched the two films, and PET-MAD relaxed them, and then, with every mass set to 25 u, melted the middle of the stack at 5000 K, held it at 3200 K for 4.5 ps, cooled it to 1400 K in 9 ps and then to 100 K, and relaxed it. r²SCAN at 500 eV (PAW, Γ point, dipole correction) then relaxed it for up to 12 steps, towards 0.12 eV/Å. Atoms tagged 0 stayed where the potentials put them, and those tagged 2 moved as one body. The undoped stacks' and crystalline oxides' values were calculated beforehand in the DFT code, with the same PAW files. A threshold shift is the vacuum step of a blank, which is the same stack with a layer of HfO₂, less this stack's. The blank's layer has as many cations as this one. What HSE06 adds to the blank is taken from a blank with eight. No cell was tested for whether bonds still join the silica to the hafnia.", "check_against_measurements": "At this dose the method failed its check. With La, Al and Y, mean shifts from the blank were 0.165 V off, where predicting no shift gives 0.166, though the three came out in the measured order. From the stack with no layer, which wasn't the check's zero, they were 0.05 V off. The measured values were interpolated or scaled from other doses, and the other elements and quantities are unchecked at this one. No measured shift was compared for Be. Measured with La alone, in other stacks: −55 mV for each 10¹⁴/cm² (Suarez-Segovia et al., IEEE Electron Device Letters), and −0.35 V from a cap of unknown dose (Sato et al., VLSI Symposium 2008).", "limits": "There is no silicon channel, gate metal or fixed charge, and the layer was put at the interface by hand. The potentials have no explicit long-range electrostatics. PET-MAD's energies favour large dipoles more than r²SCAN's do, so it probably exaggerates differences between layers. The slab's free faces can set its gap. The melt's height is fixed by an assumed volume for each oxide, which the added thickness mostly repeats.", "note": "This is one small glass. Its step scatters from glass to glass by 0.6 to 1.2 V, depending on the layer, so only the mean of many is a prediction. A state's shares are as the DFT code divides it among the atoms, and another division would give other shares.", "zero_of_the_shifts": "The blank only adds HfO₂ to HfO₂, which should shift nothing, yet its vacuum step lies 0.21 ± 0.05 V from that of the stack with no layer, for an unknown cause. So the zero of these shifts is unsure by about that much, and those from the blank were mostly more negative than the measured ones.", "threshold_shift_of_all_cells_V": {"mean": -0.301, "standard_error": 0.077, "cells": 127, "mean_from_the_stack_with_no_layer": -0.089}, "r2SCAN": {"vacuum_step_hafnia_less_silica_eV": -2.285, "slab_gap_eV": 3.78, "highest_filled_state_shares": {"Si": 0.04, "O": 0.94, "Hf": 0.0, "Be": 0.0, "La": 0.03}, "lowest_empty_state_shares": {"Si": 0.0, "O": 0.4, "Hf": 0.6, "Be": 0.0, "La": 0.0}, "threshold_shift_V": 0.929, "largest_force_left_eV_per_angstrom": 0.101, "dopants": {"Be": {"effective_coordination_number": 3.22, "oxygen_bond_angstrom": 1.572, "share_of_its_oxygens_on_Si": 0.71, "share_of_its_oxygens_on_Hf": 0.43}, "La": {"effective_coordination_number": 4.06, "oxygen_bond_angstrom": 2.302, "share_of_its_oxygens_on_Si": 0.88, "share_of_its_oxygens_on_Hf": 0.12}}, "Si_O_Si_bridges": 37, "oxygens_on_one_Si": 22, "O_O_bonds": 0}, "structure_from_the_learned_potentials": {"cell_angstrom": [10.5, 10.5, 28.0], "elements": "Si Si O O O O Si Si O Si Si Si O O Si O O O O O Si Si Si O Si Si O O Si Si O Si O O O O O Si Si O O O O O O O O O O O Si O Si O O O Si O O O Si O O O O O O O O Si Si O O O O O O O O Hf Hf O Hf Hf O O Hf O O Hf Hf O O O Hf O O O O O O O Hf O O Hf Hf Hf Hf O O Hf Hf O O O Hf Hf O O O O O O Hf O O Hf Hf O O O O Hf O O Hf O O O Hf O Hf O Be La Be O O La O O O", "tags": "010100010111011111010101011000001110111100011011101101011010000110011010122222112222222112211212121211111112222112212221112122121212211111221111111111111", "positions_angstrom": [[0.085, 1.847, 6.535], [1.116, 8.213, 9.573], [5.733, 1.923, 9.198], [1.599, 3.466, 11.821], [9.48, 2.924, 5.904], [9.494, 8.159, 6.475], [8.336, 3.964, 6.531], [3.336, 7.526, 14.138], [6.788, 7.422, 6.245], [2.381, 2.308, 11.005], [6.859, 1.481, 10.315], [1.72, 0.085, 11.528], [6.843, 3.628, 5.956], [5.659, 8.568, 16.362], [4.977, 7.397, 11.465], [6.841, 2.544, 15.057], [8.143, 5.855, 18.861], [3.915, 7.804, 12.666], [8.656, 5.58, 6.426], [6.37, 8.126, 11.922], [0.212, 9.227, 6.826], [0.027, 3.927, 11.763], [4.4, 2.756, 8.803], [9.532, 3.153, 12.762], [8.275, 7.118, 6.907], [8.852, 7.203, 9.968], [1.665, 9.145, 10.794], [4.267, 8.167, 5.464], [3.259, 9.254, 6.214], [3.869, 7.798, 8.582], [1.657, 8.867, 6.103], [5.261, 3.991, 6.217], [7.54, 10.402, 16.611], [8.27, 6.01, 10.822], [10.077, 1.114, 17.265], [4.216, 2.88, 5.592], [1.136, 1.284, 10.535], [6.672, 9.488, 15.443], [6.636, 4.115, 15.438], [3.473, 3.09, 10.085], [1.594, 2.156, 5.986], [10.28, 0.24, 6.339], [2.362, 7.375, 9.01], [4.64, 8.02, 9.988], [9.732, 10.077, 15.007], [8.092, 7.309, 8.527], [8.351, 1.602, 9.641], [3.106, 1.008, 11.753], [6.894, 2.312, 11.702], [3.715, 9.208, 7.784], [9.707, 2.517, 17.995], [8.57, 8.684, 10.54], [5.203, 6.975, 6.143], [2.579, 0.727, 16.839], [8.313, 3.641, 8.111], [8.254, 9.88, 12.697], [7.397, 9.277, 11.449], [0.012, 2.103, 8.137], [10.484, 7.124, 9.918], [4.516, 6.73, 7.583], [3.172, 1.799, 6.263], [5.078, 5.465, 5.517], [3.427, 1.845, 7.874], [0.12, 5.465, 12.402], [9.959, 3.687, 10.224], [3.462, 0.288, 5.707], [4.916, 3.97, 7.83], [8.471, 7.694, 17.137], [6.592, 10.426, 10.66], [9.313, 2.744, 9.005], [0.181, 6.427, 13.68], [0.502, 9.185, 8.445], [10.196, 3.874, 17.248], [4.3, 4.26, 20.723], [1.824, 2.504, 22.481], [4.633, 6.009, 22.535], [9.882, 2.502, 22.536], [1.824, 6.007, 22.482], [5.54, 9.423, 18.706], [9.443, 9.549, 17.064], [3.19, 9.506, 21.008], [7.072, 9.508, 22.48], [5.778, 7.755, 22.11], [0.526, 4.252, 22.111], [4.3, 0.757, 20.724], [1.772, 7.757, 20.522], [0.525, 7.753, 22.11], [3.141, 7.692, 17.212], [6.077, 0.131, 14.473], [0.528, 0.752, 22.111], [8.441, 9.505, 21.008], [1.709, 7.102, 13.926], [7.754, 4.524, 16.629], [9.552, 0.754, 20.723], [4.024, 2.444, 16.957], [7.023, 7.753, 20.523], [2.842, 2.5, 18.825], [1.824, 9.505, 22.481], [0.316, 9.52, 18.653], [7.074, 6.008, 22.482], [6.745, 5.087, 14.224], [5.683, 2.593, 18.48], [6.678, 4.372, 18.418], [4.252, 2.233, 15.067], [5.355, 4.241, 16.532], [1.524, 7.837, 18.382], [1.516, 4.275, 18.472], [3.189, 6.009, 21.008], [5.775, 0.755, 22.11], [4.632, 9.506, 22.535], [7.07, 2.505, 22.48], [3.93, 9.586, 17.026], [0.946, 9.123, 14.506], [9.883, 6.003, 22.533], [1.772, 4.256, 20.525], [3.049, 8.972, 14.932], [8.439, 2.503, 21.009], [8.44, 6.004, 21.008], [4.63, 2.509, 22.536], [8.134, 9.584, 18.883], [0.422, 6.117, 18.16], [4.022, 6.405, 15.042], [9.55, 4.251, 20.724], [7.641, 8.454, 14.743], [3.19, 2.508, 21.008], [7.022, 0.755, 20.524], [8.232, 2.524, 18.688], [5.775, 4.257, 22.112], [9.356, 5.852, 16.896], [7.02, 4.257, 20.525], [5.619, 6.161, 18.218], [1.773, 0.758, 20.523], [9.551, 7.754, 20.721], [6.84, 7.866, 18.396], [5.136, 0.715, 17.007], [2.749, 4.234, 16.871], [6.605, 0.636, 18.4], [10.117, 5.82, 15.067], [4.301, 7.758, 20.722], [9.882, 9.503, 22.535], [1.45, 0.751, 18.498], [10.01, 7.925, 13.517], [3.974, 5.867, 16.959], [2.86, 5.877, 18.881], [8.765, 8.889, 13.85], [6.929, 4.704, 11.966], [5.559, 1.541, 14.822], [1.052, 10.388, 12.98], [2.85, 9.601, 18.838], [8.472, 1.431, 13.658], [5.102, 5.819, 11.395], [0.381, 2.514, 19.118], [0.603, 8.4, 16.468]]}, "structure_after_r2SCAN": {"cell_angstrom": [10.5, 10.5, 28.0], "elements": "Si Si O O O O Si Si O Si Si Si O O Si O O O O O Si Si Si O Si Si O O Si Si O Si O O O O O Si Si O O O O O O O O O O O Si O Si O O O Si O O O Si O O O O O O O O Si Si O O O O O O O O Hf Hf O Hf Hf O O Hf O O Hf Hf O O O Hf O O O O O O O Hf O O Hf Hf Hf Hf O O Hf Hf O O O Hf Hf O O O O O O Hf O O Hf Hf O O O O Hf O O Hf O O O Hf O Hf O Be La Be O O La O O O", "tags": "010100010111011111010101011000001110111100011011101101011010000110011010122222112222222112211212121211111112222112212221112122121212211111221111111111111", "positions_angstrom": [[0.085, 1.847, 6.535], [1.102, 8.195, 9.559], [5.733, 1.923, 9.198], [1.562, 3.432, 11.822], [9.48, 2.924, 5.904], [9.494, 8.159, 6.475], [8.336, 3.964, 6.531], [3.128, 7.425, 13.999], [6.788, 7.422, 6.245], [2.358, 2.29, 10.991], [6.854, 1.406, 10.263], [1.671, 0.077, 11.486], [6.843, 3.628, 5.956], [5.384, 8.398, 16.186], [4.902, 7.379, 11.418], [6.446, 2.387, 14.818], [7.74, 5.645, 18.656], [3.781, 7.738, 12.576], [8.656, 5.58, 6.426], [6.282, 8.096, 11.916], [0.212, 9.227, 6.826], [-0.009, 3.89, 11.733], [4.4, 2.756, 8.803], [9.48, 3.13, 12.727], [8.275, 7.118, 6.907], [8.846, 7.155, 9.96], [1.632, 9.122, 10.793], [4.267, 8.167, 5.464], [3.259, 9.254, 6.214], [3.869, 7.798, 8.582], [1.657, 8.867, 6.103], [5.261, 3.991, 6.217], [7.178, 10.325, 16.423], [8.246, 5.941, 10.775], [9.676, 0.932, 17.091], [4.216, 2.88, 5.592], [1.124, 1.276, 10.48], [6.354, 9.372, 15.256], [6.251, 3.95, 15.218], [3.468, 3.077, 10.093], [1.594, 2.156, 5.986], [10.28, 0.24, 6.339], [2.362, 7.375, 9.01], [4.632, 8.064, 9.971], [9.505, 10.01, 14.858], [8.092, 7.309, 8.527], [8.352, 1.592, 9.634], [3.054, 0.986, 11.757], [6.842, 2.187, 11.683], [3.715, 9.208, 7.784], [9.304, 2.333, 17.809], [8.549, 8.598, 10.608], [5.203, 6.975, 6.143], [2.164, 0.504, 16.605], [8.313, 3.641, 8.111], [8.08, 9.908, 12.649], [7.312, 9.225, 11.392], [0.012, 2.103, 8.137], [10.475, 7.094, 9.898], [4.516, 6.73, 7.583], [3.172, 1.799, 6.263], [5.078, 5.465, 5.517], [3.427, 1.845, 7.874], [0.037, 5.438, 12.309], [9.954, 3.679, 10.2], [3.462, 0.288, 5.707], [4.916, 3.97, 7.83], [8.116, 7.495, 16.987], [6.573, 10.338, 10.5], [9.313, 2.744, 9.005], [-0.029, 6.41, 13.566], [0.502, 9.185, 8.445], [9.797, 3.675, 17.034], [3.857, 4.066, 20.507], [1.38, 2.311, 22.264], [4.19, 5.816, 22.318], [9.439, 2.308, 22.319], [1.381, 5.813, 22.265], [5.127, 9.237, 18.506], [9.053, 9.356, 16.843], [2.747, 9.312, 20.791], [6.629, 9.314, 22.263], [5.334, 7.562, 21.893], [0.083, 4.058, 21.894], [3.857, 0.564, 20.508], [1.329, 7.563, 20.306], [0.082, 7.559, 21.893], [2.786, 7.493, 17.045], [5.671, -0.07, 14.273], [0.085, 0.559, 21.894], [7.998, 9.312, 20.791], [1.498, 7.074, 13.807], [7.372, 4.328, 16.414], [9.109, 0.56, 20.506], [3.609, 2.241, 16.68], [6.58, 7.559, 20.306], [2.416, 2.294, 18.595], [1.38, 9.311, 22.264], [-0.113, 9.327, 18.459], [6.631, 5.814, 22.266], [6.431, 4.946, 14.034], [5.268, 2.422, 18.261], [6.279, 4.177, 18.196], [3.865, 2.024, 14.816], [4.966, 4.056, 16.296], [1.123, 7.658, 18.154], [1.117, 4.073, 18.247], [2.746, 5.815, 20.792], [5.332, 0.562, 21.894], [4.189, 9.312, 22.318], [6.627, 2.311, 22.263], [3.584, 9.388, 16.85], [0.752, 9.095, 14.383], [9.44, 5.81, 22.316], [1.329, 4.062, 20.308], [2.856, 8.858, 14.815], [7.996, 2.309, 20.792], [7.997, 5.81, 20.791], [4.187, 2.315, 22.32], [7.706, 9.399, 18.668], [0.033, 5.925, 17.941], [3.748, 6.255, 14.886], [9.107, 4.058, 20.508], [7.477, 8.419, 14.668], [2.747, 2.314, 20.791], [6.579, 0.561, 20.307], [7.823, 2.346, 18.484], [5.332, 4.063, 21.895], [8.971, 5.666, 16.689], [6.577, 4.063, 20.308], [5.22, 5.97, 18.01], [1.33, 0.564, 20.306], [9.108, 7.561, 20.504], [6.432, 7.683, 18.167], [4.732, 0.534, 16.81], [2.35, 4.038, 16.645], [6.195, 0.468, 18.193], [9.846, 5.761, 14.911], [3.858, 7.564, 20.505], [9.439, 9.309, 22.318], [1.037, 0.559, 18.276], [9.81, 7.905, 13.398], [3.584, 5.662, 16.767], [2.451, 5.658, 18.674], [8.602, 8.923, 13.789], [6.804, 4.631, 11.784], [5.192, 1.368, 14.516], [0.937, 10.393, 12.914], [2.427, 9.421, 18.633], [8.324, 1.454, 13.587], [5.012, 5.805, 11.279], [-0.038, 2.334, 18.942], [0.288, 8.264, 16.286]]}, "run_times": ["melt and quench of 2 cells with the learned potential PET-MAD, 64 runs (153 atoms): 1,815 to 4,744 s each on 4 vCPUs (AMD EPYC, Intel Xeon).", "r²SCAN relaxation, 127 runs (153 atoms): 96 to 649 s each on 16 vCPUs (AMD EPYC, Intel Xeon).", "HSE06 single point, 4 runs (153 atoms): 370 to 755 s each on 16 vCPUs (AMD EPYC, Intel Xeon)."]}